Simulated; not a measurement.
{"film": "amorphous In–Ga oxide (In:Ga = 2:1)", "atoms_in_a_cell": {"In": 48, "Ga": 24, "O": 108}, "method": "Plane-wave PAW calculations in our DFT code, on periodic amorphous cells of about 72 metal atoms, which a learned potential quenched and r²SCAN relaxed. The other methods are single points there, and the nuclei are at rest. DD-PBE0 has 1/ε∞ of exact exchange, and HISS is a double range-separated hybrid. DD-RSH-CAM has Thomas and Fermi's range here, counting the d shells, which isn't fitted to ε(q) as the published method's is. In the gaps that share is 0.259 and that range 1.28 Å⁻¹, while for ε∞ DD-PBE0's share is 1.11 over r²SCAN's ε∞ of the cell. The structures are from the one k-point (¼, ¼, ¼), and the levels and masses from a 2×2×2 mesh that includes Γ. Permittivities are by perturbation theory, with the field on a shifted 2×2×2 mesh. The middle of the smooth cutoff is at 540 eV, or 510 in the hybrids and 570 in TASK, and the ageing's trials were at 330.", "film's_making": "The film is modelled by 8 cubic, periodic and stoichiometric cells of 180 atoms, with no surface and no hydrogen of their own. A learned potential cooled each from a melt, at 10 K/ps from 1,900 to 700 K, at no pressure. r²SCAN relaxed the cells to zero pressure, though a cube keeps a shear stress of about 1 GPa, and aged them: it put a vacancy (neutral, and +2) or a proton at each O, or a hydride beside each metal atom, relaxed, undid that and relaxed again, and kept any form that was over 0.04 eV lower with no O–O or metal–metal bond. A wider search can still find lower ones. A sputtered or ALD film isn't made so, and its structure may differ.", "definitions": "The gap is from the highest filled level to the lowest empty one. The former is a localised tail state, so it isn't a Tauc gap. An edge's zero is the electrostatic potential within 0.5 Å of the O nuclei, less the free atom's, as a mean. It depends on the PAW datasets, so only changes between films in one method mean anything. Those aren't band offsets, since the zero moves with O's neighbours, as a core level does. The mass is the mean of three at the conduction band's minimum, with no carriers. The ions' part is harmonic and at fixed strain, and one soft mode can raise it greatly, so a film's is its cells' median. A metal atom is bonded to each O within 2.65 Å for In, 2.4 for Ga and 2.5 for Zn. The number of atoms that a state is spread over is the inverse of the sum of their shares' squares. Bragg strength is the mean of the three largest |⟨exp(ik·r)⟩|², and crystal-like atoms are counted by Steinhardt's q₆, each for the more ordered of the cations and the anions. A cell that passed 0.35 or 25% was dropped.", "known_errors": "In one cell of InGaZnO₄, Γ alone gave gaps within 0.05 eV (1.1%) of this mesh's in r²SCAN, TASK, HSE06, PBE0, DD-RSH-CAM and G₀W₀, and finer meshes raised r²SCAN's ε∞ by 0.4%. G₀W₀'s gap there, at Γ, was 21% wider from HSE06 than from r²SCAN. Before any ageing, eight cells of InGaZnO₄ that were three times as large had mean gaps at Γ 11 ± 4% narrower in r²SCAN and 7 ± 2% in HSE06 than eight of this size (with standard errors). So the gap isn't converged in size, probably since a larger cell holds a deeper tail state. In r²SCAN those cells were 1.3 ± 0.8% denser, and their mean bonds 0.1 to 0.2% longer. For ten cells drawn at random across the films, r²SCAN in VASP (at 600 eV, with its own PAW datasets) gave gaps at Γ 1.2 to 2.7% narrower than our DFT code's, and pressures of 0.8 to 1.1 GPa, which our DFT code's stiffnesses turn into 0.8 to 1.2% more volume. With harder datasets, at 750 eV and Γ alone, one of them had −0.6 GPa.", "lab_check": "Against measured films, r²SCAN's densities of InGaZnO₄, In₂O₃ and Ga₂O₃ were 2.3% off and the peaks of six bond lengths 0.9% (root mean squares), within our bars of 5 and 2%. Ten measured gaps, of eight compositions from In:Ga:Zn 1:0:1 to Ga₂O₃, were compared with the nearest of ours. On average HSE06's were 21% too narrow, which misses our bar of 15%, r²SCAN's 56%, TASK's 25% and those of G₀W₀ on r²SCAN 6%, while HISS's were 8% too wide, DD-PBE0's 9% and DD-RSH-CAM's 34%. A measured gap is an extrapolated onset, which leaves out the tail states that set these. HSE06's changes with composition were off by 18% of the measured changes (0.14 eV), within our bar of 50%. With no bar set, for InGaZnO₄ and Ga₂O₃ the root of DD-PBE0's ε∞ was 3 to 5% under the refractive index at 620 to 980 nm, and that ε∞ with the ions' part was 1 and 10% over the static permittivity. The masses and edges weren't checked.", "cell": 1, "structure_in_r²SCAN": {"cube's_side_Å": 13.2524, "positions_Å": ["In 12.423 11.506 7.585", "In 7.476 1.129 9.774", "In 10.774 6.221 4.081", "In 4.422 7.749 10.544", "In 10.329 3.044 8.412", "In 5.402 11.049 9.688", "In 3.006 2.232 5.789", "In 4.487 0.807 10.992", "In 8.023 8.270 9.728", "In 11.223 7.674 12.147", "In 6.233 1.611 3.452", "In 1.874 2.185 12.816", "In 12.824 1.476 6.847", "In 7.596 6.249 12.447", "In 1.778 9.524 9.044", "In 1.562 10.209 5.253", "In 9.804 2.710 11.737", "In 7.637 4.539 9.728", "In 3.721 3.899 1.595", "In 1.629 12.399 10.651", "In 7.196 8.259 4.893", "In 0.728 8.308 1.932", "In 13.075 7.592 6.743", "In 5.175 2.972 7.952", "In 12.986 10.406 12.482", "In 10.486 6.158 9.349", "In 4.090 12.335 4.222", "In 4.423 9.918 6.793", "In 1.099 5.142 3.931", "In 2.798 6.949 5.776", "In 1.385 1.531 3.119", "In 4.617 4.063 11.230", "In 7.394 12.746 12.569", "In 2.738 12.839 7.691", "In 1.038 7.431 11.364", "In 6.597 11.419 2.191", "In 4.081 0.236 0.803", "In 6.857 2.786 13.161", "In 6.168 0.166 6.840", "In 10.551 12.491 10.501", "In 8.255 4.266 3.579", "In 9.904 11.321 1.876", "In 9.192 7.786 1.879", "In 9.339 1.255 2.103", "In 9.016 11.583 4.903", "In 3.224 10.073 12.875", "In 1.860 2.611 9.329", "In 12.075 12.537 4.352", "Ga 9.287 10.043 12.329", "Ga 2.902 5.690 8.679", "Ga 5.827 6.481 7.736", "Ga 7.450 10.596 7.329", "Ga 12.739 0.981 11.510", "Ga 4.839 4.477 4.440", "Ga 3.801 7.526 0.825", "Ga 9.004 1.822 5.122", "Ga 0.528 5.249 0.611", "Ga 5.994 6.533 2.385", "Ga 11.870 2.919 3.882", "Ga 12.243 2.683 0.632", "Ga 10.157 5.001 0.716", "Ga 12.437 12.930 1.306", "Ga 6.181 9.217 12.663", "Ga 11.521 9.370 9.608", "Ga 10.221 8.700 6.730", "Ga 9.838 13.213 7.432", "Ga 1.760 11.380 2.073", "Ga 4.136 9.167 3.375", "Ga 11.693 9.099 3.851", "Ga 12.760 4.555 11.070", "Ga 8.660 5.885 6.690", "Ga 13.205 4.838 7.961", "O 2.356 7.568 9.720", "O 12.210 3.353 7.450", "O 5.233 10.649 3.595", "O 9.824 6.752 0.044", "O 1.575 1.472 7.384", "O 2.700 0.637 4.456", "O 4.827 3.367 13.226", "O 2.806 0.268 12.239", "O 7.453 2.761 4.800", "O 8.089 12.319 6.717", "O 9.451 9.575 0.849", "O 10.192 8.164 9.975", "O 4.025 6.613 7.411", "O 10.924 10.763 3.754", "O 1.601 3.184 4.464", "O 13.079 8.169 13.044", "O 2.993 2.720 11.126", "O 11.333 7.974 5.359", "O 4.186 1.085 7.265", "O 8.233 10.687 3.216", "O 12.525 1.378 4.806", "O 3.471 8.854 5.173", "O 0.855 6.892 5.030", "O 12.873 2.493 2.368", "O 6.282 12.773 10.575", "O 11.021 1.184 11.021", "O 4.498 5.939 1.422", "O 6.343 9.428 6.313", "O 3.190 11.508 6.151", "O 5.672 11.572 7.651", "O 3.215 3.804 8.343", "O 5.532 2.397 10.092", "O 0.845 1.073 10.258", "O 0.797 6.234 2.101", "O 0.881 5.493 12.104", "O 3.320 5.543 4.292", "O 12.258 4.685 4.214", "O 9.143 0.007 9.126", "O 7.928 8.915 11.808", "O 13.238 8.979 10.137", "O 6.102 7.583 9.166", "O 11.321 7.777 2.615", "O 6.657 10.930 0.155", "O 3.881 9.731 8.781", "O 6.367 5.220 3.631", "O 8.694 0.331 4.086", "O 2.872 8.264 2.304", "O 7.449 10.164 9.106", "O 11.792 9.212 7.616", "O 6.659 4.462 11.625", "O 11.044 4.029 10.308", "O 2.841 7.911 12.537", "O 9.652 5.324 2.436", "O 4.851 9.074 0.789", "O 8.845 7.629 3.909", "O 8.520 6.271 10.490", "O 4.655 3.062 3.217", "O 11.974 6.179 7.820", "O 0.152 11.710 5.745", "O 0.620 4.283 9.586", "O 9.807 1.743 6.760", "O 9.208 4.827 8.131", "O 10.701 12.246 6.043", "O 1.767 3.915 0.902", "O 8.855 4.250 12.921", "O 1.152 11.583 8.587", "O 1.780 10.467 11.412", "O 6.924 1.753 7.840", "O 2.731 1.653 1.482", "O 5.403 13.196 2.387", "O 0.236 9.414 3.685", "O 12.769 12.277 11.365", "O 11.752 0.252 8.076", "O 11.084 11.075 9.143", "O 2.614 10.877 3.575", "O 9.286 7.397 7.611", "O 8.407 12.787 1.274", "O 1.382 8.963 6.987", "O 3.549 12.655 9.662", "O 11.971 4.614 0.572", "O 3.937 5.691 10.246", "O 9.392 5.122 5.225", "O 6.967 6.551 6.281", "O 1.441 5.837 7.461", "O 9.141 11.784 11.850", "O 0.553 12.732 2.598", "O 13.089 2.930 12.111", "O 6.194 4.767 8.328", "O 13.147 0.924 0.164", "O 7.558 2.545 1.947", "O 10.479 2.212 0.538", "O 5.636 7.957 3.482", "O 8.766 2.803 9.817", "O 5.660 0.803 12.861", "O 5.687 0.226 4.905", "O 11.753 11.379 0.708", "O 8.053 1.477 11.982", "O 5.813 7.383 12.132", "O 8.899 9.822 6.194", "O 10.037 2.672 3.724", "O 11.067 9.733 11.719", "O 7.377 6.845 1.228", "O 1.117 10.143 0.899", "O 11.065 13.232 2.534", "O 4.660 3.499 5.950", "O 12.091 6.356 10.813", "O 4.875 9.846 11.363", "O 3.276 11.627 1.030"], "greatest_shear_stress_from_being_held_cubic_GPa": 1.1}, "network_in_r²SCAN": {"percent_of_atoms_by_their_number_of_bonds": {"In": {"4": 4, "5": 38, "6": 56, "7": 2}, "Ga": {"4": 62, "5": 38}, "O": {"3": 56, "4": 44}}, "bonds'_quartiles_Å": {"In–O": [2.105, 2.161, 2.235], "Ga–O": [1.836, 1.866, 1.929]}, "percent_of_linked_polyhedra_that_share": {"a corner": 76, "an edge": 23, "a face": 1}, "radius_of_a_cell's_widest_void_to_the_nuclei_Å": 2.4, "Bragg_strength": 0.15, "percent_of_crystal-like_atoms": 3, "mean_Bader_charges_e": {"In": 1.95, "Ga": 1.94, "O": -1.3}}, "edge_states_in_HSE06": {"highest_filled": {"atoms_that_it_is_spread_over": 6, "percent_on": {"In": 3, "Ga": 2, "O": 95}}, "lowest_empty": {"atoms_that_it_is_spread_over": 163, "percent_on": {"In": 37, "Ga": 11, "O": 53}}}, "values": {"gap, in eV": {"r²SCAN": 1.44, "TASK": 2.41, "HSE06": 2.44, "HISS": 3.4, "DD-PBE0": 3.22, "DD-RSH-CAM": 3.93, "G₀W₀ on r²SCAN": 2.74}, "valence edge against a reference at the O atoms, in eV": {"r²SCAN": -10.47, "TASK": -11.02, "HSE06": -11.21, "HISS": -12.25, "DD-PBE0": -11.68, "DD-RSH-CAM": -12.41}, "conduction edge against a reference at the O atoms, in eV": {"r²SCAN": -9.03, "TASK": -8.61, "HSE06": -8.77, "HISS": -8.85, "DD-PBE0": -8.46, "DD-RSH-CAM": -8.48}, "electron's effective mass, in m₀": {"r²SCAN": 0.214, "TASK": 0.265, "HSE06": 0.235}, "optical permittivity ε∞": {"r²SCAN": 4.21, "DD-PBE0": 3.84}, "ions' part of the static permittivity": {"r²SCAN": 9.9}, "density, in g/cm³": {"r²SCAN": 6.36}, "mean In–O bond, in Å": {"r²SCAN": 2.187}, "mean Ga–O bond, in Å": {"r²SCAN": 1.893}, "mean number of bonds of In": {"r²SCAN": 5.56}, "mean number of bonds of Ga": {"r²SCAN": 4.38}, "mean number of bonds of O": {"r²SCAN": 3.44}}, "ageing_in_r²SCAN": {"trials": 396, "of_which_lowered_the_cell": 0, "lower_forms_taken": 0, "each_cell's_fall_in_energy_eV": [0.0], "like_trials_afterwards_at_random_sites": 24, "falls_of_over_0.04_eV_in_those": []}, "note_on_the_runs": "A run of the ageing, or of its test, holds dozens to hundreds of relaxations, of which only the longest gives the steps and atoms below. A figure in a warning there is one run's.", "run_times": ["anneals by molecular dynamics, and relaxations with a learned potential, and not DFT, 7 runs (180 atoms): 178 to 1,066 s each on one shared H100.", "r²SCAN relaxation of the atoms and the volume, in our DFT code (180 atoms): 37 s on 16 vCPUs (AMD EPYC).", "r²SCAN relaxations that age the cell, in our DFT code, 2 runs (181 atoms): 168 to 1,216 s each on one H200.", "permittivities by perturbation theory, in r²SCAN and then DD-PBE0, in our DFT code (180 atoms): 196 s on one H200.", "single points in r²SCAN, TASK, HSE06, HISS, DD-PBE0, DD-RSH-CAM, with the search for lower states, in our DFT code (180 atoms): 213 s on one H200.", "G₀W₀ on r²SCAN, in our DFT code (180 atoms): 41 s on one H200.", "effective masses by perturbation theory, in r²SCAN, TASK and HSE06, in our DFT code (180 atoms): 25 s on one H200.", "r²SCAN relaxations that test the cell's ageing, in our DFT code (179 atoms): 110 s on one H200."]}